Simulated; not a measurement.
{"formula": "CeAl2", "space_group": "Fd-3m", "property": "the elastic constants, and the bulk, shear and Young's moduli", "method": {"name": "small strains, starting from the crystal as relaxed in r²SCAN", "program": "our DFT code", "run_in": "r²SCAN", "as_run": ["Our DFT code strained the relaxed crystal, in r²SCAN."], "in_general": "The cell is strained slightly along each independent direction, its atoms are relaxed, and the elastic constants are read from the stresses, in the ground state's own method and magnetic order. The moduli are Hill's means for a dense polycrystal at 0 K. They say how a perfect crystal gives at first, and nothing of when it yields or breaks. Our DFT code, VASP or ABINIT gives the forces and stresses, and our own scripts fit the constants to them. Outside our DFT code they also relax the atoms, and they correct VASP's stress for its cutoff."}, "notes": ["Our DFT code strained the relaxed crystal, in r²SCAN."], "caution": "Some of these results are doubtful; see the notes after them.", "values": {"bulk_modulus_in_GPa": null, "shear_modulus_in_GPa": null, "Young's_modulus_in_GPa": null}, "structure": {"origin_choice": 2, "cell": {"a": 7.99}, "sites": [["Ce", "8a", 0.125, 0.125, 0.125], ["Al", "16d", 0.5, 0.5, 0.5]], "relaxed_in": "r²SCAN", "starting_structure": "a measured one from the Crystallography Open Database"}, "notes_on_the_results": {"notes": ["Stiffness: no reliable result. The energy jumps in a strained cell, as it does where the electrons end in another state, so the stresses give no reliable elastic constants.", "A linear fit to the stresses all the same gives, in GPa, C₁₁ = 136, C₁₂ = 49.5, C₄₄ = 36.1 (atoms relaxed under strains of about 2%, averaged over magnetic domains). Hill's mean of those gives a bulk modulus of 78.3 GPa and a shear modulus of 38.8 GPa. These numbers may be far off, and don't count as results."]}, "run_times": {"this_calculation": ["Our DFT code, r²SCAN relaxation in a fixed cell for the elastic constants, 7 runs (24 atoms, 648 k-points, spin-polarised): from 4.1 min (1 step) to 52 min (7 steps) on 16 vCPUs, summing to 2.1 h.", "Our DFT code, r²SCAN single point for the elastic constants (24 atoms, 648 k-points, spin-polarised): 4.4 min on 16 vCPUs (Intel Xeon).", "Together these used 34 vCPU-hours."]}}